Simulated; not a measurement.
{"formula": "C10H8Br4CdN2", "space_group": "P2_1/c", "property": "Bader charges", "method": {"name": "r²SCAN+rVV10, with Bader's analysis of the density", "program": "our DFT code", "known_error": "In our tests on over 100 crystals, our DFT code's and VASP's mean charges of an element differed by 0.01 e in the median, and by about 0.3 e at most, in perchlorates, where our DFT code's match a calculation with all the electrons."}, "notes": ["Sites are numbered by element in the order of the structure's list, and are given only where an element's atoms differ by 0.05 e or more.", "A Bader charge is not an oxidation state: in a salt it's usually smaller, and in an alloy it also counts how the atoms share the space.", "Our own script averages the atoms' charges, and gives any maximum of the density on a bond between two like atoms of a non-metal or metalloid to those atoms.", "The remaining notes are on the crystal's structure and ground state.", "The gap in r²SCAN+rVV10 is typically 20 to 30% too narrow, by our tests."], "structure": {"cell": {"a": 3.908, "b": 14.681, "c": 11.835, "beta": 89.52}, "sites": [["N", "4e", 0.0057, 0.1578, 0.9517], ["H", "4e", -0.0077, 0.0868, 0.3708], ["H", "4e", 0.243, 0.7045, 0.2589], ["H", "4e", 0.2232, 0.632, 0.7011], ["H", "4e", 0.2356, 0.1958, 0.1011], ["Cd", "2a", 0, 0, 0], ["C", "4e", -0.0036, 0.1583, 0.3933], ["C", "4e", 0.1326, 0.7241, 0.1789], ["C", "4e", 0.1231, 0.685, 0.6471], ["C", "4e", 0.1308, 0.2205, 0.0223], ["C", "4e", 0.1296, 0.1876, 0.4953], ["Br", "4e", 0.3066, 0.1034, 0.6008], ["Br", "4e", 0.501, 0.5329, 0.3378]], "relaxed_in": "r²SCAN+rVV10", "starting_structure": "a measured one from the Crystallography Open Database"}, "values": {"mean_charges_e": {"N": -1.33, "H": 0.1, "Cd": 1.15, "C": 0.2, "Br": -0.34}, "charges_of_unlike_sites_e": {"C1": 0.01, "C2": -0.01, "C3": 0.53, "C4": 0.58, "C5": -0.1, "Br1": -0.05, "Br2": -0.62}, "mean_basin_volumes_Å3": {"N": 13.9, "H": 6.0, "Cd": 16.3, "C": 10.5, "Br": 35.6}}, "ground_state": {"method": "r²SCAN+rVV10", "program": "our DFT code", "energy_above_hull_meV_per_atom": 299, "magnetic_order": "none"}, "run_times": {"this_property": ["Our DFT code, r²SCAN+rVV10 single point with Bader charges (50 atoms, 56 k-points): 31 s on 16 vCPUs (AMD EPYC)."]}}